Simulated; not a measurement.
{"formula": "Ca2ZrTiGe2O10", "space_group": "P-1", "property": "elastic stiffness", "method": {"name": "r²SCAN, from the stresses under strains of about 1% with the atoms relaxed, at 0 K", "program": "dft", "known_error": "In our tests of r²SCAN on semiconductors and insulators without moments, the bulk modulus was typically 6% from the measured one (167 crystals), and the shear modulus 4%, mostly too high (57)."}, "notes": ["The constants are the independent ones, in Voigt's notation, with x along a and y in the plane of a and b.", "The first three moduli are a polycrystal's, as Hill's means of Reuss's and Voigt's bounds, and they give the sound speeds and the Debye temperature. The hydrostatic bulk modulus is a single crystal's, in the limit of zero pressure. The minimum conductivity is Cahill's estimate of what vibrations alone would carry in the same solid fully disordered, at high temperature, and isn't the crystal's.", "An elastically stable crystal can still have unstable vibrations.", "The remaining notes are on the crystal's structure and ground state.", "In a wide-gap oxide of Ti, V, Nb, Ta, Mo or W, the gap in r²SCAN is typically 0 to 15% below the measured edge of absorption, by our tests."], "values": {"bulk_modulus_GPa": 118, "shear_modulus_GPa": 63.2, "young_modulus_GPa": 161, "poisson_ratio": 0.27, "elastically_stable": true, "elastic_constants_GPa": {"C11": 209, "C12": 83.4, "C13": 85.8, "C22": 223, "C23": 77.0, "C33": 196, "C44": 71.1, "C55": 75.9, "C66": 66.0, "C14": -5.6, "C15": 33.6, "C16": -37.3, "C24": 18.5, "C25": 11.1, "C26": -16.6, "C34": -16.6, "C35": 5.7, "C36": -4.2, "C45": 13.0, "C46": 8.7, "C56": 9.4}, "density_g_per_cm3": 4.31, "hydrostatic_bulk_modulus_GPa": 112, "bulk_modulus_bounds_GPa": [112, 124], "shear_modulus_bounds_GPa": [58.3, 68.0], "universal_anisotropy_index": 0.94, "bulk_over_shear_modulus": 1.88, "young_moduli_along_x_y_z_GPa": [127, 168, 142], "linear_compressibilities_along_x_y_z_per_TPa": [3.69, 2.53, 2.67], "longitudinal_sound_speed_km_per_s": 6.86, "transverse_sound_speed_km_per_s": 3.83, "mean_sound_speed_km_per_s": 4.26, "debye_temperature_K": 545, "minimum_lattice_thermal_conductivity_W_per_m_K": 1.5}, "structure": {"cell": {"a": 5.479, "b": 5.728, "c": 7.316, "alpha": 104.93, "beta": 101.63, "gamma": 107.1}, "sites": [["Ca", "2i", 0.3356, 0.6772, 0.7063], ["Zr", "1a", 0, 0, 0], ["Ti", "1b", 0, 0, 0.5], ["Ge", "2i", 0.3248, 0.6865, 0.2538], ["O", "2i", 0.0921, 0.9405, 0.7389], ["O", "2i", 0.0769, 0.6773, 0.3764], ["O", "2i", 0.2855, 0.3766, 0.1091], ["O", "2i", 0.3187, 0.8858, 0.1101], ["O", "2i", 0.3821, 0.2315, 0.55]], "relaxed_in": "r²SCAN", "starting_structure": "a calculated one from the Materials Project"}, "ground_state": {"method": "r²SCAN", "program": "dft", "energy_above_hull_meV_per_atom": 5, "magnetic_order": "none"}, "run_times": {"this_property": ["r²SCAN relaxation in a fixed cell for the elastic constants, 9 runs (16 atoms, 100 k-points): from 20 s (2 steps) to 66 s (5 steps) on 4 vCPUs, summing to 5.5 min.", "r²SCAN relaxation in a fixed cell for the elastic constants, 2 runs (16 atoms, 100 k-points, 5 steps): 4 s each on one H100 GPU.", "r²SCAN relaxation in a fixed cell for the elastic constants, 2 runs (16 atoms, 100 k-points, 5 steps): 11 to 14 s each on 16 vCPUs (AMD EPYC).", "Together these used 29 vCPU-minutes and 8 s of an H100."]}}